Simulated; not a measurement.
{"formula": "LaThNi2", "space_group": "P2_1/m", "property": "electric field gradients and quadrupole couplings", "method": {"name": "r²SCAN", "program": "our DFT code", "known_error": "In our tests on 74 crystals, 83 quadrupole couplings of various elements lay typically 10% from the measured ones, and within 25% four times in five, though small ones can be far off."}, "notes": ["The gradients are for atoms at rest. Vzz is the tensor's principal value of largest size. A coupling is the size of eQVzz/h, for the isotope's tabulated quadrupole moment Q (Stone, IAEA, INDC(NDS)-0833, 2021). A site's number counts its element's sites in the structure's order.", "Spin–orbit coupling is left out, which can move the gradients at and beside Th. In our tests it moved some heavy elements' by next to nothing, and Bi's in Bi₂Se₃ by over half.", "We haven't compared a gradient at Th with measurement, so the known error doesn't cover it."], "caution": "Some of these results are doubtful; see the notes after them.", "structure": {"cell": {"a": 5.79, "b": 4.313, "c": 7.461, "beta": 107.65}, "sites": [["La", "2e", 0.2376, 0.25, 0.433], ["Th", "2e", 0.2325, 0.25, 0.9334], ["Ni", "2e", 0.6482, 0.25, 0.2624], ["Ni", "2e", 0.6757, 0.25, 0.8169]], "relaxed_in": "r²SCAN", "starting_structure": "a guess, made by putting other elements into another crystal's structure, and relaxing or resizing it with learned potentials"}, "values": {"sites": {"La": {"Vzz_1e21_V_per_m2": 4.98, "asymmetry": 0.61, "Vzz_axis": "towards a neighbouring Ni", "isotope": "139La", "quadrupole_coupling_size_MHz": 24.8, "highest_NQR_line_MHz": 5.11}, "Th": {"Vzz_1e21_V_per_m2": 16.3, "asymmetry": 0.14, "isotope": "229Th", "quadrupole_coupling_size_MHz": 1225, "highest_NQR_line_MHz": 366}, "Ni1": {"Vzz_1e21_V_per_m2": 4.01, "asymmetry": 0.54, "isotope": "61Ni", "quadrupole_coupling_size_MHz": 15.7, "highest_NQR_line_MHz": 8.23}, "Ni2": {"Vzz_1e21_V_per_m2": 3.86, "asymmetry": 0.79, "isotope": "61Ni", "quadrupole_coupling_size_MHz": 15.1, "highest_NQR_line_MHz": 8.32}}}, "ground_state": {"method": "r²SCAN", "program": "our DFT code", "energy_above_hull_meV_per_atom": 0, "magnetic_order": "none"}, "notes_on_the_results": {"notes": ["The gradient at Ni1 and Ni2 is less sure than the known error says. In our repeats of gradients over 0.3 × 10²¹ V/m² that passed our other checks, our DFT code's and VASP's sizes differed by over a quarter at 17 of 48 sites of Ni and 12 of 44 of Ir, against 4% of all others.", "At Th, Ni1 and Ni2, a coarser mesh of k-points may change the gradient by up to a quarter, or by 0.04 × 10²¹ V/m² where it is small."]}, "run_times": {"this_property": ["Our DFT code, r²SCAN single point with electric field gradients, 2 runs (8 atoms): 30 s (1,056 k-points) and 95 s (2,244 k-points) on 16 vCPUs (Intel Xeon)."]}}